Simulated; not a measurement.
{"formula": "Ca2(C2O4)Cl2·2H2O", "space_group": "C2/m", "property": "electric field gradients and quadrupole couplings", "method": {"name": "r²SCAN", "program": "dft", "known_error": "In our tests on 74 crystals, 83 quadrupole couplings of various elements lay typically 10% from the measured ones, and within 25% four times in five, though small ones can be far off."}, "notes": ["The gradients are for atoms at rest. Vzz is the tensor's principal value of largest size. A coupling is the size of eQVzz/h, for the isotope's tabulated quadrupole moment Q (Stone, IAEA, INDC(NDS)-0833, 2021). A site's number counts its element's sites in the structure's order.", "Our tests had no ²H. Where water or a CH₃, NH₃ or NH₄ group turns, a measured coupling is an average, and can be far smaller.", "The remaining notes are on the crystal's structure and ground state.", "The gap in r²SCAN is typically 20 to 30% too narrow, by our tests."], "caution": "Some of these results are doubtful; see the notes after them.", "structure": {"cell": {"a": 9.779, "b": 7.346, "c": 6.931, "beta": 130.84}, "sites": [["Ca", "4i", 0.1364, 0, 0.8866], ["H", "8j", 0.0903, 0.2722, 0.5282], ["C", "4g", 0, 0.3942, 0], ["O", "4h", 0, 0.1895, 0.5], ["O", "8j", 0.1108, 0.3178, 0.9916], ["Cl", "4i", 0.2362, 0, 0.3784]], "relaxed_in": "r²SCAN", "starting_structure": "a measured one from the Crystallography Open Database"}, "values": {"sites": {"Ca": {"Vzz_1e21_V_per_m2": 1.33, "asymmetry": 0.75, "isotope": "43Ca", "quadrupole_coupling_size_MHz": 1.31, "highest_NQR_line_MHz": 0.264}, "H": {"Vzz_1e21_V_per_m2": 3.54, "asymmetry": 0.11, "isotope": "2H", "quadrupole_coupling_size_MHz": 0.245, "highest_NQR_line_MHz": 0.19}, "C": {"Vzz_1e21_V_per_m2": 3.8, "asymmetry": 0.31}, "O1": {"Vzz_1e21_V_per_m2": -12.9, "asymmetry": 0.84, "isotope": "17O", "quadrupole_coupling_size_MHz": 7.97, "highest_NQR_line_MHz": 2.16}, "O2": {"Vzz_1e21_V_per_m2": -12.4, "asymmetry": 0.56, "isotope": "17O", "quadrupole_coupling_size_MHz": 7.67, "highest_NQR_line_MHz": 2.18}, "Cl": {"Vzz_1e21_V_per_m2": 1.98, "asymmetry": 0.88, "Vzz_axis": "at 53° to the line to its nearest atom, an H", "isotope": "35Cl", "quadrupole_coupling_size_MHz": 3.9, "highest_NQR_line_MHz": 2.19}}}, "ground_state": {"method": "r²SCAN", "program": "dft", "energy_above_hull_meV_per_atom": 2, "magnetic_order": "none"}, "notes_on_the_results": {"notes": ["By Löwdin's projections, Cl's p orbital along the axis of Vzz holds 1.84 electrons, and the two across it 1.87 each on average. These counts move charge from anions to cations, so they compare only between sites with like neighbours, and to about 0.03 electron. In our tests an imbalance of under 0.2 electron followed the gradient poorly.", "Where the asymmetry is near 1, Vzz's sign and axis say little."]}, "run_times": {"this_property": ["r²SCAN single point with electric field gradients (16 atoms, 200 k-points): 6 s on 16 vCPUs (AMD EPYC).", "r²SCAN single point (16 atoms, 200 k-points): 6 s on 16 vCPUs (AMD EPYC).", "Together these used 3.2 vCPU-minutes."]}}